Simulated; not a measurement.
{"series": "Responses to fields and strains: GaN with n Be on cation sites and n Zr on cation sites, in a cell of 48 formula units, stress-free", "what_changes": "the number n", "about": "These values are gathered from the members' own records, and the series may have further members that aren't given here. A pair of members is compared in the methods that have both. The methods disagree on it if two put it in opposite orders, each by more than any stated margin, and it's otherwise too close to tell if one is within that margin. Signs are counted likewise. A percentage is null where the mean size is within the margin. Agreement between methods doesn't show that they're right.", "quantities": [{"quantity": "the wurtzite phase's static permittivity along c", "methods_and_checks": ["DFT, for one domain at 0 K, from structures that the learned potential PET-MAD proposed. Each functional has its own relaxations. Against measurements, the static permittivity of stress-free cells in r²SCAN+rVV10 had errors of +0 to +1% (2 values) in GaN."], "members": [{"member": "n = 0 (Ga48N48)", "r²SCAN+rVV10": 10.54, "r²SCAN": 10.63, "PBEsol": 11.19, "LDA": 10.7, "HSE06": 10.28}, {"member": "n = 2 (Ga44Be2Zr2N48)", "r²SCAN+rVV10": 11.17, "r²SCAN": 11.26, "PBEsol": 11.82, "LDA": 11.35, "HSE06": 10.93}, {"member": "n = 4 (Ga40Be4Zr4N48)", "r²SCAN+rVV10": 12.49, "r²SCAN": 12.58, "PBEsol": 13.14, "LDA": 12.7, "HSE06": 12.3}, {"member": "n = 8 (Ga32Be8Zr8N48)", "r²SCAN+rVV10": 16.25, "r²SCAN": 16.15, "PBEsol": 17.4, "LDA": 17.28, "HSE06": 16.19}, {"member": "n = 12 (Ga24Be12Zr12N48)", "r²SCAN+rVV10": 19.2, "r²SCAN": 19.51, "PBEsol": 20.64, "LDA": 19.81, "HSE06": 19.21}], "agreement": {"margin": 0.05, "all methods": {"on_each_member's_sign": {"agree": 5, "disagree": 0}, "on_each_pair's_order": {"agree": 10, "disagree": 0}}, "r²SCAN against r²SCAN+rVV10": {"on_each_member's_sign": {"agree": 5, "disagree": 0}, "on_each_pair's_order": {"agree": 10, "disagree": 0}, "mean_difference": 0.096, "mean_absolute_difference_as_percent_of_the_mean_size": 1.0, "mean_absolute_difference_in_changes_between_members_as_percent_of_their_mean_size": 3.7}, "PBEsol against r²SCAN+rVV10": {"on_each_member's_sign": {"agree": 5, "disagree": 0}, "on_each_pair's_order": {"agree": 10, "disagree": 0}, "mean_difference": 0.908, "mean_absolute_difference_as_percent_of_the_mean_size": 6.5, "mean_absolute_difference_in_changes_between_members_as_percent_of_their_mean_size": 9.3}, "LDA against r²SCAN+rVV10": {"on_each_member's_sign": {"agree": 5, "disagree": 0}, "on_each_pair's_order": {"agree": 10, "disagree": 0}, "mean_difference": 0.438, "mean_absolute_difference_as_percent_of_the_mean_size": 3.1, "mean_absolute_difference_in_changes_between_members_as_percent_of_their_mean_size": 9.7}, "HSE06 against r²SCAN+rVV10": {"on_each_member's_sign": {"agree": 5, "disagree": 0}, "on_each_pair's_order": {"agree": 10, "disagree": 0}, "mean_difference": -0.148, "mean_absolute_difference_as_percent_of_the_mean_size": 1.1, "mean_absolute_difference_in_changes_between_members_as_percent_of_their_mean_size": 3.2}}}, {"quantity": "the wurtzite phase's e33, in C/m²", "methods_and_checks": ["DFT, for one domain at 0 K, from structures that the learned potential PET-MAD proposed. Each functional has its own relaxations. This quantity wasn't checked against measurements in GaN."], "members": [{"member": "n = 0 (Ga48N48)", "r²SCAN+rVV10": 0.79, "r²SCAN": 0.73, "PBEsol": 0.75, "LDA": 0.81, "HSE06": 0.77}, {"member": "n = 2 (Ga44Be2Zr2N48)", "r²SCAN+rVV10": 0.87, "r²SCAN": 0.8, "PBEsol": 0.83, "LDA": 0.9, "HSE06": 0.85}, {"member": "n = 4 (Ga40Be4Zr4N48)", "r²SCAN+rVV10": 1.05, "r²SCAN": 0.97, "PBEsol": 1.01, "LDA": 1.11, "HSE06": 1.03}, {"member": "n = 8 (Ga32Be8Zr8N48)", "r²SCAN+rVV10": 1.98, "r²SCAN": 1.87, "PBEsol": 2.09, "LDA": 2.23, "HSE06": 1.98}, {"member": "n = 12 (Ga24Be12Zr12N48)", "r²SCAN+rVV10": 1.7, "r²SCAN": 1.75, "PBEsol": 1.69, "LDA": 1.68, "HSE06": 1.84}], "agreement": {"margin": 0.015, "all methods": {"on_each_member's_sign": {"agree": 5, "disagree": 0}, "on_each_pair's_order": {"agree": 10, "disagree": 0}}, "r²SCAN against r²SCAN+rVV10": {"on_each_member's_sign": {"agree": 5, "disagree": 0}, "on_each_pair's_order": {"agree": 10, "disagree": 0}, "mean_difference": -0.054, "mean_absolute_difference_as_percent_of_the_mean_size": 5.8, "mean_absolute_difference_in_changes_between_members_as_percent_of_their_mean_size": 10.6}, "PBEsol against r²SCAN+rVV10": {"on_each_member's_sign": {"agree": 5, "disagree": 0}, "on_each_pair's_order": {"agree": 10, "disagree": 0}, "mean_difference": -0.004, "mean_absolute_difference_as_percent_of_the_mean_size": 3.8, "mean_absolute_difference_in_changes_between_members_as_percent_of_their_mean_size": 10.3}, "LDA against r²SCAN+rVV10": {"on_each_member's_sign": {"agree": 5, "disagree": 0}, "on_each_pair's_order": {"agree": 10, "disagree": 0}, "mean_difference": 0.068, "mean_absolute_difference_as_percent_of_the_mean_size": 5.9, "mean_absolute_difference_in_changes_between_members_as_percent_of_their_mean_size": 18.1}, "HSE06 against r²SCAN+rVV10": {"on_each_member's_sign": {"agree": 5, "disagree": 0}, "on_each_pair's_order": {"agree": 10, "disagree": 0}, "mean_difference": 0.016, "mean_absolute_difference_as_percent_of_the_mean_size": 3.1, "mean_absolute_difference_in_changes_between_members_as_percent_of_their_mean_size": 10.6}}}, {"quantity": "the wurtzite phase's d33 with its plane clamped, in pm/V", "methods_and_checks": ["DFT, for one domain at 0 K, from structures that the learned potential PET-MAD proposed. Each functional has its own relaxations. This quantity wasn't checked against measurements in GaN."], "members": [{"member": "n = 0 (Ga48N48)", "r²SCAN+rVV10": 1.96, "r²SCAN": 1.82, "PBEsol": 1.96, "LDA": 1.98, "HSE06": 1.92}, {"member": "n = 2 (Ga44Be2Zr2N48)", "r²SCAN+rVV10": 2.3, "r²SCAN": 2.14, "PBEsol": 2.33, "LDA": 2.37, "HSE06": 2.26}, {"member": "n = 4 (Ga40Be4Zr4N48)", "r²SCAN+rVV10": 3.05, "r²SCAN": 2.83, "PBEsol": 3.09, "LDA": 3.17, "HSE06": 3.0}, {"member": "n = 8 (Ga32Be8Zr8N48)", "r²SCAN+rVV10": 6.99, "r²SCAN": 6.66, "PBEsol": 7.84, "LDA": 7.88, "HSE06": 7.04}, {"member": "n = 12 (Ga24Be12Zr12N48)", "r²SCAN+rVV10": 6.51, "r²SCAN": 6.84, "PBEsol": 6.87, "LDA": 6.38, "HSE06": 7.31}], "agreement": {"margin": 0.05, "all methods": {"on_each_member's_sign": {"agree": 5, "disagree": 0}, "on_each_pair's_order": {"agree": 9, "disagree": 1}}, "r²SCAN against r²SCAN+rVV10": {"on_each_member's_sign": {"agree": 5, "disagree": 0}, "on_each_pair's_order": {"agree": 9, "disagree": 1}, "mean_difference": -0.104, "mean_absolute_difference_as_percent_of_the_mean_size": 5.7, "mean_absolute_difference_in_changes_between_members_as_percent_of_their_mean_size": 9.8}, "PBEsol against r²SCAN+rVV10": {"on_each_member's_sign": {"agree": 5, "disagree": 0}, "on_each_pair's_order": {"agree": 10, "disagree": 0}, "mean_difference": 0.256, "mean_absolute_difference_as_percent_of_the_mean_size": 6.2, "mean_absolute_difference_in_changes_between_members_as_percent_of_their_mean_size": 14.2}, "LDA against r²SCAN+rVV10": {"on_each_member's_sign": {"agree": 5, "disagree": 0}, "on_each_pair's_order": {"agree": 10, "disagree": 0}, "mean_difference": 0.194, "mean_absolute_difference_as_percent_of_the_mean_size": 5.9, "mean_absolute_difference_in_changes_between_members_as_percent_of_their_mean_size": 15.0}, "HSE06 against r²SCAN+rVV10": {"on_each_member's_sign": {"agree": 5, "disagree": 0}, "on_each_pair's_order": {"agree": 9, "disagree": 1}, "mean_difference": 0.144, "mean_absolute_difference_as_percent_of_the_mean_size": 4.7, "mean_absolute_difference_in_changes_between_members_as_percent_of_their_mean_size": 12.5}}}, {"quantity": "the wurtzite phase's thickness coupling kt², in %", "methods_and_checks": ["DFT, for one domain at 0 K, from structures that the learned potential PET-MAD proposed. Each functional has its own relaxations. This quantity wasn't checked against measurements in GaN."], "members": [{"member": "n = 0 (Ga48N48)", "r²SCAN+rVV10": 1.6, "r²SCAN": 1.4, "PBEsol": 1.5, "LDA": 1.7, "HSE06": 1.6}, {"member": "n = 2 (Ga44Be2Zr2N48)", "r²SCAN+rVV10": 2.0, "r²SCAN": 1.7, "PBEsol": 1.8, "LDA": 2.1, "HSE06": 1.9}, {"member": "n = 4 (Ga40Be4Zr4N48)", "r²SCAN+rVV10": 2.8, "r²SCAN": 2.4, "PBEsol": 2.6, "LDA": 3.0, "HSE06": 2.7}, {"member": "n = 8 (Ga32Be8Zr8N48)", "r²SCAN+rVV10": 8.8, "r²SCAN": 8.0, "PBEsol": 9.6, "LDA": 10.3, "HSE06": 8.9}, {"member": "n = 12 (Ga24Be12Zr12N48)", "r²SCAN+rVV10": 6.1, "r²SCAN": 6.5, "PBEsol": 6.0, "LDA": 5.8, "HSE06": 7.3}], "agreement": {"margin": 0.15, "all methods": {"on_each_member's_sign": {"agree": 5, "disagree": 0}, "on_each_pair's_order": {"agree": 10, "disagree": 0}}, "r²SCAN against r²SCAN+rVV10": {"on_each_member's_sign": {"agree": 5, "disagree": 0}, "on_each_pair's_order": {"agree": 10, "disagree": 0}, "mean_difference": -0.26, "mean_absolute_difference_as_percent_of_the_mean_size": 9.9, "mean_absolute_difference_in_changes_between_members_as_percent_of_their_mean_size": 14.1}, "PBEsol against r²SCAN+rVV10": {"on_each_member's_sign": {"agree": 5, "disagree": 0}, "on_each_pair's_order": {"agree": 10, "disagree": 0}, "mean_difference": 0.04, "mean_absolute_difference_as_percent_of_the_mean_size": 6.6, "mean_absolute_difference_in_changes_between_members_as_percent_of_their_mean_size": 11.4}, "LDA against r²SCAN+rVV10": {"on_each_member's_sign": {"agree": 5, "disagree": 0}, "on_each_pair's_order": {"agree": 10, "disagree": 0}, "mean_difference": 0.32, "mean_absolute_difference_as_percent_of_the_mean_size": 10.3, "mean_absolute_difference_in_changes_between_members_as_percent_of_their_mean_size": 20.0}, "HSE06 against r²SCAN+rVV10": {"on_each_member's_sign": {"agree": 5, "disagree": 0}, "on_each_pair's_order": {"agree": 10, "disagree": 0}, "mean_difference": 0.22, "mean_absolute_difference_as_percent_of_the_mean_size": 7.0, "mean_absolute_difference_in_changes_between_members_as_percent_of_their_mean_size": 15.1}}}, {"quantity": "the wurtzite phase's C33, in GPa", "methods_and_checks": ["DFT, for one domain at 0 K, from structures that the learned potential PET-MAD proposed. Each functional has its own relaxations. Against measurements, the stiffness of stress-free cells in r²SCAN+rVV10 had errors of −2 to +5% (5 values) in GaN."], "members": [{"member": "n = 0 (Ga48N48)", "r²SCAN+rVV10": 404.0, "r²SCAN": 399.0, "PBEsol": 382.0, "LDA": 409.0, "HSE06": 401.0}, {"member": "n = 2 (Ga44Be2Zr2N48)", "r²SCAN+rVV10": 377.0, "r²SCAN": 373.0, "PBEsol": 357.0, "LDA": 381.0, "HSE06": 375.0}, {"member": "n = 4 (Ga40Be4Zr4N48)", "r²SCAN+rVV10": 345.0, "r²SCAN": 342.0, "PBEsol": 328.0, "LDA": 349.0, "HSE06": 343.0}, {"member": "n = 8 (Ga32Be8Zr8N48)", "r²SCAN+rVV10": 283.0, "r²SCAN": 281.0, "PBEsol": 266.0, "LDA": 283.0, "HSE06": 281.0}, {"member": "n = 12 (Ga24Be12Zr12N48)", "r²SCAN+rVV10": 261.0, "r²SCAN": 255.0, "PBEsol": 246.0, "LDA": 263.0, "HSE06": 252.0}], "agreement": {"margin": 1.5, "all methods": {"on_each_member's_sign": {"agree": 5, "disagree": 0}, "on_each_pair's_order": {"agree": 10, "disagree": 0}}, "r²SCAN against r²SCAN+rVV10": {"on_each_member's_sign": {"agree": 5, "disagree": 0}, "on_each_pair's_order": {"agree": 10, "disagree": 0}, "mean_difference": -4.0, "mean_absolute_difference_as_percent_of_the_mean_size": 1.2, "mean_absolute_difference_in_changes_between_members_as_percent_of_their_mean_size": 2.6}, "PBEsol against r²SCAN+rVV10": {"on_each_member's_sign": {"agree": 5, "disagree": 0}, "on_each_pair's_order": {"agree": 10, "disagree": 0}, "mean_difference": -18.2, "mean_absolute_difference_as_percent_of_the_mean_size": 5.4, "mean_absolute_difference_in_changes_between_members_as_percent_of_their_mean_size": 4.5}, "LDA against r²SCAN+rVV10": {"on_each_member's_sign": {"agree": 5, "disagree": 0}, "on_each_pair's_order": {"agree": 10, "disagree": 0}, "mean_difference": 3.0, "mean_absolute_difference_as_percent_of_the_mean_size": 0.9, "mean_absolute_difference_in_changes_between_members_as_percent_of_their_mean_size": 3.2}, "HSE06 against r²SCAN+rVV10": {"on_each_member's_sign": {"agree": 5, "disagree": 0}, "on_each_pair's_order": {"agree": 10, "disagree": 0}, "mean_difference": -3.6, "mean_absolute_difference_as_percent_of_the_mean_size": 1.1, "mean_absolute_difference_in_changes_between_members_as_percent_of_their_mean_size": 3.9}}}]}